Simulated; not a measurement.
{"formula": "Ba2Sr(BO3)2", "space_group": "R-3m", "property": "lattice thermal conductivity", "of": {"temperature_K": 300}, "method": {"name": "the phonons' Boltzmann equation with three-phonon, four-phonon and isotope scattering, and wave-like tunnelling between branches, on forces from r²SCAN", "program": "The DFT code, phono3py 4.13 and FourPhonon 1.3, with our own scripts for the force constants", "known_error": "In our test of r²SCAN near 300 K on 7 crystals with such strongly damped phonons, it was typically a factor of 1.4 from the measured value, and mostly too low."}, "notes": ["The crystal is taken as perfectly ordered, and any mixing of its elements on one kind of site, as in a solid solution, would usually lower the conductivity, and greatly if their masses differ widely.", "The conductivity is a mean over directions, for the perfect lattice as it is at 0 K, whether or not that survives to this temperature.", "The force constants were fitted to the forces in 92 randomly displaced supercells, with Born charges found by perturbation theory with r²SCAN.", "The strongest bonds set the cubic forces' share, which says little of a loosely held atom.", "The carriers' medians are weighted by the heat that each mode carries, and that of the free path needn't be the product of the other two. These medians follow whichever modes still carry the heat, so more scattering can raise them.", "Branches are counted from the lowest at each wavevector.", "The phonons' mesh has 729 wavevectors, and a listed mode's share of the heat is that of all its equivalent wavevectors together. The modes nearest Γ also stand for the longer waves that the mesh misses, so their shares, and those of the lowest frequencies, depend on the mesh. The four-phonon rates are sampled at random, so the lifetime and share of a mode that is scattered mostly that way can be far off.", "Tunnelling between branches is in the conductivity, and is left out of the shares of the heat and of the medians.", "Wavevectors q are in the reciprocal axes of the conventional cell.", "The remaining notes are on the crystal's structure and ground state.", "The gap in r²SCAN is typically 20 to 30% too narrow, by our tests."], "caution": "Some of these results are doubtful; see the notes after them.", "values": {"conductivity_W_per_m_K": 1.5, "conductivity_by_axis_W_per_m_K": {"a": 1.5, "b": 1.5, "c": 1.5}, "isotopically_pure_conductivity_W_per_m_K": 1.5, "conductivity_in_100_nm_grains_W_per_m_K": 1.3, "conductivity_by_axis_within_one_100_nm_grain_W_per_m_K": {"a": 1.4, "b": 1.4, "c": 1.1}, "frequency_below_which_heat_is_carried_in_100_nm_grains_cm-1": {"50%": 62, "90%": 202}, "percent_of_heat_by_the_lowest_three_branches_in_100_nm_grains": 54, "lattice_thermal_diffusivity_mm2_per_s": 0.78, "isochoric_heat_capacity_MJ_per_m3_K": 1.97, "heat_carriers": {"median_free_path_nm": 6.7, "median_speed_km_per_s": 2.2, "median_lifetime_ps": 3.1, "percent_of_heat_capacity_that_carries_half_the_heat": 1.3}, "frequency_below_which_heat_is_carried_cm-1": {"50%": 50, "90%": 190}, "percent_of_heat_by_frequency_cm-1": {"0 to 25": 24, "25 to 50": 27, "50 to 75": 11, "75 to 100": 5, "100 to 125": 8, "125 to 150": 5, "150 to 175": 6, "175 to 200": 6, "200 to 225": 2, "225 to 250": 2, "over 250": 4}, "percent_of_heat_by_branch": {"1": 24, "2": 15, "3": 23, "4": 3, "5": 4, "6": 5, "7 to 33": 26}, "modes_that_carry_the_most_heat": [{"branch": 3, "at": "q = (0, 0, 1/3)", "equivalent_wavevectors": 2, "frequency_cm-1": 24, "speed_km_per_s": 4.1, "lifetime_ps": 63, "percent_of_heat": 8.8}, {"branch": 1, "at": "q = (1/9, 0, 0)", "equivalent_wavevectors": 6, "frequency_cm-1": 18, "speed_km_per_s": 2.2, "lifetime_ps": 32, "percent_of_heat": 5.2}, {"branch": 3, "at": "q = (1/9, 0, 1/3)", "equivalent_wavevectors": 6, "frequency_cm-1": 50, "speed_km_per_s": 5.0, "lifetime_ps": 5.8, "percent_of_heat": 3.8}, {"branch": 3, "at": "q = (1/9, 0, 0)", "equivalent_wavevectors": 6, "frequency_cm-1": 44, "speed_km_per_s": 5.2, "lifetime_ps": 3.8, "percent_of_heat": 3.3}, {"branch": 1, "at": "q = (0, 1/9, 1/3)", "equivalent_wavevectors": 6, "frequency_cm-1": 24, "speed_km_per_s": 2.3, "lifetime_ps": 18, "percent_of_heat": 2.7}, {"branch": 1, "at": "q = (1/9, 0, 1/3)", "equivalent_wavevectors": 6, "frequency_cm-1": 23, "speed_km_per_s": 2.2, "lifetime_ps": 15, "percent_of_heat": 1.9}, {"branch": 1, "at": "q = (0, 0, 1/3)", "equivalent_wavevectors": 2, "frequency_cm-1": 14, "speed_km_per_s": 2.3, "lifetime_ps": 42, "percent_of_heat": 1.9}, {"branch": 2, "at": "q = (0, 0, 1/3)", "equivalent_wavevectors": 2, "frequency_cm-1": 14, "speed_km_per_s": 2.3, "lifetime_ps": 42, "percent_of_heat": 1.9}], "heat_capacity_weighted_anharmonic_linewidth_percent_of_frequency": 5.0, "cubic_forces_at_classical_thermal_displacements_percent_of_harmonic": 14, "four_phonon_percent_of_heat_carrying_phonons_scattering": 21, "tunnelling_percent_of_conductivity": 19}, "structure": {"cell": {"a": 5.517, "c": 18.761}, "sites": [["Ba", "6c", 0, 0, 0.2111], ["Sr", "3a", 0, 0, 0], ["B", "6c", 0, 0, 0.4231], ["O", "18h", 0.1449, 0.8551, 0.5771]], "relaxed_in": "r²SCAN", "starting_structure": "a calculated one from the Open Quantum Materials Database"}, "ground_state": {"method": "r²SCAN", "program": "dft", "energy_above_hull_meV_per_atom": 7, "magnetic_order": "none"}, "notes_on_the_results": {"notes": ["The conductivity would be 24% higher without four-phonon scattering, and 1% lower in the relaxation-time approximation.", "Our own correction for the longest sound waves, which phono3py's mesh samples poorly, gives 10% of the conductivity.", "The grains' walls are taken to scatter every phonon. The conductivity in grains includes 0.30 W/(m K) of tunnelling, which was calculated again with the walls' scattering added to the modes' widths. The values by axis within one grain include tunnelling.", "Tunnelling isn't calculated again for the mean values without four-phonon scattering and with one isotope of each element, but is held at 0.30 W/(m K).", "By the fitted force constants, the lowest optical mode at Γ is 78 cm⁻¹, with 57% of its kinetic energy on O and 38% on Ba; and the lowest mode of the waves that double the cell, at q = (1/2, 0, 1/2), is 45 cm⁻¹, moving the atoms mostly along c, with 71% of its kinetic energy on Ba, 14% on Sr and 14% on O. A mode can be low because its atoms are heavy, so these shares needn't show which atom is held most loosely.", "At 300 K its phonons are strongly damped. Heat then also shifts their frequencies, which is left out, and can change the value by a third or more.", "A separate calculation of its harmonic spectrum, by frozen waves, found no imaginary mode at its own wavevectors.", "The remaining notes are on the crystal's structure and ground state.", "The crystal lies 7 meV per atom above another structure of this formula, one from OQMD in space group C2/m."]}, "run_times": {"this_property": ["Drawing of randomly displaced supercells: 1 s on 4 vCPUs (Intel Xeon).", "r²SCAN single point, 62 runs: from 10 s (33 atoms, 2×2×2 k-mesh) to 31 s (44 atoms, 2×2×2 k-mesh) on 4 vCPUs, summing to 21 min.", "r²SCAN single point, 34 runs (55 atoms): from 4 s (6 k-points) to 19 s (2×2×2 k-mesh) on 16 vCPUs, summing to 5.2 min.", "r²SCAN DFPT permittivity and Born charges with their ground state (11 atoms, 4×4×4 k-mesh, further k-points of its own for the field's response): 8 s on 16 vCPUs (Intel Xeon).", "phono3py and FourPhonon, phonon Boltzmann transport with three-phonon scattering and randomly sampled four-phonon processes, after a fit of force constants to given forces (11 atoms, 729 three-phonon q-points): 3.0 min on 16 vCPUs (Intel Xeon).", "Together these used 3.6 vCPU-hours."]}}